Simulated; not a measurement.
{"formula": "Li2Cr2TiS6", "space_group": "C2/m", "property": "refractive index and optical absorption", "method": {"name": "r²SCAN by independent particles, moved to HSE06's gap, without excitons, local fields, phonons or spin–orbit coupling", "program": "dft", "known_error": "We have no test on magnets, and in our tests on 54 other crystals with direct gaps over 1.2 eV, it missed the refractive index measured below the gap by 3% on average."}, "notes": ["In a magnet one shift for all transitions is crude, and those within an ion's own shell, which colour many such crystals, are missing.", "HSE06 can open a false gap in a magnetic chalcogenide, pnictide or intermetallic compound of V, Cr, Fe, Co or Ni that is really a metal, or make a real gap far too wide: in one of our tests three times the measured one.", "The onsets share the error of HSE06's gap. In our tests on 44 magnetic insulators of 3d metals, HSE06 missed the measured gap, mostly an edge of absorption, by 0.7 eV on average, and was usually too wide.", "The remaining notes are on the crystal's structure and ground state.", "r²SCAN can choose the wrong magnetic order, or give one to a crystal that really has none."], "caution": "The crystal's structure or ground state is in some doubt; see the notes after the results.", "structure": {"cell": {"a": 6.012, "b": 10.333, "c": 6.418, "beta": 108.09}, "sites": [["Li", "4g", 0, 0.1666, 0], ["Cr", "4h", 0, 0.3349, 0.5], ["Ti", "2c", 0, 0, 0.5], ["S", "4i", 0.2572, 0, 0.2733], ["S", "8j", 0.2419, 0.1693, 0.7229]], "relaxed_in": "r²SCAN", "starting_structure": "a calculated one from the Alexandria database"}, "values": {"refractive_index_at_long_wavelengths": 2.95, "electronic_permittivity": 8.75, "refractive_index_at_589_nm": 3.91, "refractive_index_at_589_nm_by_polarisation": {"nearly perpendicular to the ab plane": 2.93, "along b": 4.2, "at 5° from a": 4.59}, "birefringence_at_long_wavelengths": 0.539, "birefringence_at_589_nm": 1.66, "abbe_number": null, "onset_of_direct_absorption_at_1_per_μm_eV": 1.85, "onset_above_band_gap_eV": 0.16, "onset_of_direct_absorption_at_10_per_μm_eV": 1.99, "direct_absorption_at_589_nm_per_μm": 26, "efficiency_of_an_ideal_solar_cell_0.5_μm_thick_by_direct_absorption_percent": 23.6}, "ground_state": {"method": "r²SCAN", "program": "dft", "energy_above_hull_meV_per_atom": 7, "magnetic_order": "antiferromagnetic"}, "notes_on_the_results": {"notes": ["Every transition is moved up by 0.61 eV, which makes the least direct gap 1.70 eV, as in HSE06. That is also its band gap.", "The transition across r²SCAN's least direct gap is forbidden or nearly so: its Kane energy 2|p|²/m is under 0.01 eV. The first transition at that point whose mean Kane energy is 1 eV or more lies 0.30 eV higher.", "Some polarisation reaches 1 per μm at 1.83 eV, and at 2.21 eV all of them do, a spread of 0.38 eV. The first polarisation lies along b and the last perpendicular to the ab plane, 90° apart.", "Up to 9 eV, the mean ε₂, smoothed by 0.1 eV, has peaks of 8.9 at 2.1 eV, 10 at 3.6 eV and 11 at 4.3 eV.", "Light of 589 nm lies above the direct gap, so the index there is the real part of a complex one, which we haven't tested and which can change fast with the wavelength. The mean index doesn't rise from 656 nm to 486, where it is 3.83 and 3.00, so it has no Abbe number.", "The mean indices, the absorption, its onsets and the efficiency are from n and k averaged over the three principal polarisations, whose permittivities are the eigenvalues of the complex tensor. The electronic permittivity is the mean of those eigenvalues in the static limit, and so needn't be the mean index squared. At 589 nm the three polarisations have indices of 2.93, 4.20 and 4.59, and coefficients 4πk/λ of 0.46, 32 and 47 per μm. The onsets that are given for single polarisations are for linear ones, which needn't be these. Where the polarisations differ much, a real film or powder can be far from their mean, depending on its grains' size and orientation.", "Sunlight (AM1.5G) offers 22.6 mA/cm² above the band gap of 1.70 eV, of which a film 500 nm thick on a mirror, with no reflection at its front, absorbs 18.4. With only the radiative loss of a perfect absorber with that gap, a film's efficiency would be 23.6%.", "The remaining notes are on the crystal's structure and ground state.", "Without a U, the gap in r²SCAN of a compound with moments on an open d shell can be several times too narrow."]}, "run_times": {"this_property": ["HSE06 single point with band energies (22 atoms, 18 k-points, bands at 7 k-points, spin-polarised): 47 s on 16 vCPUs (Intel Xeon).", "r²SCAN single point with independent-particle optics (22 atoms, 96 k-points, 188 bands, k·p interpolation between the k-points, spin-polarised): 2.2 min on 16 vCPUs (Intel Xeon).", "r²SCAN single point with independent-particle optics (22 atoms, 96 k-points, 1 k-point for the optics, 60 empty bands, spin-polarised): 94 s on 16 vCPUs (Intel Xeon).", "Together these used 74 vCPU-minutes."]}}